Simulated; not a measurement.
{"formula": "CrP5O15", "space_group": "Pc", "property": "Bader charges", "method": {"name": "r²SCAN+U+rVV10 (U = 1 eV on Cr), with Bader's analysis of the density", "program": "our DFT code", "known_error": "In our tests on over 100 crystals, our DFT code's and VASP's mean charges of an element differed by 0.01 e in the median, and by about 0.3 e at most, in perchlorates, where our DFT code's match a calculation with all the electrons."}, "notes": ["Sites are numbered by element in the order of the structure's list, and are given only where an element's atoms differ by 0.05 e or more.", "A Bader charge is not an oxidation state: in a salt it's usually smaller, and in an alloy it also counts how the atoms share the space.", "Our own script averages the atoms' charges, and gives any maximum of the density on a bond between two like atoms of a non-metal or metalloid to those atoms.", "The remaining notes are on the crystal's structure and ground state.", "In our tests on oxides, the gap in r²SCAN with a U missed measured ones by 0.5 eV on average, and was about as often too wide as too narrow.", "r²SCAN+U+rVV10 can choose the wrong magnetic order, or give one to a crystal that really has none."], "caution": "The crystal's structure or ground state is in some doubt; see the notes after the results.", "values": {"mean_charges_e": {"Cr": 2.04, "P": 3.88, "O": -1.43}, "charges_of_unlike_sites_e": {"O1": -1.47, "O2": -1.23, "O3": -1.6, "O4": -1.11, "O5": -1.48, "O6": -1.48, "O7": -1.59, "O8": -1.59, "O9": -1.58, "O10": -1.08, "O11": -1.48, "O12": -1.48, "O13": -1.19, "O14": -1.59, "O15": -1.48}, "mean_basin_volumes_Å3": {"Cr": 7.6, "P": 2.9, "O": 16.2}}, "structure": {"cell": {"a": 5.046, "b": 9.142, "c": 12.81, "beta": 109.25}, "sites": [["Cr", "2a", 0.0098, -0.0069, 0.0012], ["P", "2a", 0.0051, 0.0263, 0.7508], ["P", "2a", 0.4496, 0.1805, 0.9236], ["P", "2a", 0.2761, 0.4693, 0.8269], ["P", "2a", 0.4249, 0.4851, 0.6268], ["P", "2a", 0.5748, 0.1943, 0.5823], ["O", "2a", 0.044, 0.0532, 0.1553], ["O", "2a", 0.1432, 0.4891, 0.0434], ["O", "2a", 0.2678, 0.1345, 0.8006], ["O", "2a", 0.3648, 0.3766, 0.3626], ["O", "2a", 0.2699, 0.1678, 0.5618], ["O", "2a", 0.3271, 0.1193, 1.0053], ["O", "2a", 0.4154, 0.3538, 0.919], ["O", "2a", 0.3963, 0.4114, 0.7351], ["O", "2a", 0.6153, 0.3673, 0.5945], ["O", "2a", 0.574, 0.3695, 0.1498], ["O", "2a", 0.7028, 0.1393, 0.5004], ["O", "2a", 0.7523, 0.1547, 0.9416], ["O", "2a", 0.9631, 0.5305, 0.2925], ["O", "2a", 0.7506, 0.1402, 0.7044], ["O", "2a", 0.9657, 0.059, 0.3438]], "relaxed_in": "r²SCAN+U+rVV10 (U = 1 eV on Cr)", "starting_structure": "a calculated one from the Materials Project"}, "ground_state": {"method": "r²SCAN+U+rVV10", "program": "our DFT code", "energy_above_hull_meV_per_atom": 121, "magnetic_order": "antiferromagnetic"}, "notes_on_the_results": {"notes": ["The basins leave out 5% of the cell, where the density is under 0.001 electrons per bohr³.", "The remaining notes are on the crystal's structure and ground state.", "The crystal's relaxation moved far from the starting structure."]}, "run_times": {"this_property": ["Our DFT code, r²SCAN+U+rVV10 single point with Bader charges (84 atoms, 48 k-points, spin-polarised): 14 min on 16 vCPUs (Intel Xeon)."]}}